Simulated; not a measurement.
{"formula": "CaB3O4(OH)3·H2O", "space_group": "P2_1", "property": "spin–orbit splittings at the band edges", "method": {"name": "r²SCAN with spin–orbit coupling", "program": "dft", "known_error": "In our tests on 11 semiconductors with no atom heavier than tellurium, r²SCAN's split-off energies were typically 5% under the measured ones (in Carrier and Wei, arXiv:cond-mat/0403409), while its gaps are usually too narrow, and its spin splittings have had only one test against measurement (Sakano et al., arXiv:1205.3005)."}, "notes": ["The bands, and so the gap, were made self-consistent with spin–orbit coupling, with no atom moved.", "Coordinates of k are in the reciprocal axes of the conventional cell.", "The remaining notes are on the crystal's structure and ground state.", "The gap in r²SCAN is typically 20 to 30% too narrow, by our tests."], "values": {"r²SCAN_gap_without_the_coupling_eV": 6.34, "r²SCAN_gap_with_the_coupling_eV": 6.34, "valence_top_at": "near k = (0.42, 0, 0.17)", "conduction_bottom_at": "Γ", "valence_spin_splitting_meV": 1, "conduction_spin_splitting_meV": 0, "conduction_spin_splitting_coefficient_α_eV_Å": "under 0.05"}, "structure": {"cell": {"a": 6.063, "b": 11.202, "c": 8.726, "beta": 110.3}, "sites": [["Ca", "2a", 0.2358, 0.0015, 0.3842], ["Ca", "2a", 0.239, 0.0824, 0.8854], ["H", "2a", 0.1549, 0.7168, 0.1372], ["H", "2a", 0.178, 0.3989, 0.5613], ["H", "2a", 0.1946, 0.2674, 0.3209], ["H", "2a", 0.2017, 0.8176, 0.8279], ["H", "2a", 0.2664, 0.3255, 0.8168], ["H", "2a", 0.3627, 0.2131, 0.1682], ["H", "2a", 0.3636, 0.8759, 0.6687], ["H", "2a", 0.4775, 0.2728, 0.5396], ["H", "2a", 0.4721, 0.8186, 0.0513], ["H", "2a", 0.4686, 0.7974, 0.2805], ["B", "2a", -0.0019, 0.7438, 0.5289], ["B", "2a", 0.0008, 0.3467, 0.0279], ["B", "2a", 0.1828, 0.5116, 0.9184], ["B", "2a", 0.185, 0.5858, 0.4149], ["B", "2a", 0.3366, 0.4658, 0.212], ["B", "2a", 0.3361, 0.6255, 0.7113], ["O", "2a", 0.01, 0.7293, 0.0473], ["O", "2a", 0.0135, 0.9451, 0.0907], ["O", "2a", 0.0128, 0.1497, 0.5938], ["O", "2a", 0.0278, 0.3627, 0.5467], ["O", "2a", 0.1831, 0.5424, 0.2687], ["O", "2a", 0.1825, 0.551, 0.7709], ["O", "2a", 0.1989, 0.2164, 0.4139], ["O", "2a", 0.206, 0.8687, 0.9209], ["O", "2a", 0.224, 0.3503, 0.1636], ["O", "2a", 0.227, 0.7412, 0.6619], ["O", "2a", 0.3617, 0.5257, 0.0635], ["O", "2a", 0.3572, 0.5634, 0.5623], ["O", "2a", 0.4053, 0.276, 0.8592], ["O", "2a", 0.4003, 0.8091, 0.3665], ["O", "2a", 0.4286, 0.1329, 0.1684], ["O", "2a", 0.4285, 0.9565, 0.6677]], "relaxed_in": "r²SCAN", "starting_structure": "a calculated one from the Materials Project"}, "ground_state": {"method": "r²SCAN", "program": "dft", "energy_above_hull_meV_per_atom": 1, "magnetic_order": "none"}, "notes_on_the_results": {"notes": ["Without the coupling, neither edge is a threefold level that lies clear of the other bands, so no split-off energy is given.", "Spins at the valence edge: the band's two branches lie 1.2 meV apart. The edge lies 0.129 Å⁻¹ from the zone-boundary point k = (0.5, 0, 0), where time reversal makes them meet, and 20 meV higher than the band there. That is more than the splitting, so the edge has been moved by something else, and no linear coefficient describes it.", "Spins at the conduction edge: the band's two branches lie within 1 meV of each other. Near Γ they have no splitting that is linear in k, or one with a coefficient under 0.05 eV Å."]}, "run_times": {"this_property": ["r²SCAN+SOC single point with band energies (68 atoms, 20 k-points, with a search for the band edges over many further k-points): 6.7 min on 16 vCPUs (Intel Xeon)."]}}